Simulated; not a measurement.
{"title": "Bi dissolved in MoSi₂", "series": ["Bi in silicides, on a metal's site", "Bi in silicides, on a non-metal's site", "Guests in MoSi₂, on the Mo site", "Guests in MoSi₂, on the Si site"], "method": "Plane-wave PAW DFT in our DFT code, in a neutral periodic cell of the ideal crystal, of fixed size, at 0 K, with no zero-point energy or spin–orbit coupling. The learned potential PET-OMat-S 1.0 proposed starting structures, and gives none of the values. r²SCAN relaxed them with quicker settings: a 2×2×2 k-mesh, a smearing of 0.2 eV, coarser grids, larger cores for a host's late metals, and plane waves that fade out around 390 eV. r²SCAN's energies are single points at those structures, on a 5×5×5 mesh (interpolated from a coarser one) with that cutoff at 450 eV and a search for lower electronic and magnetic states, and are extrapolated from a smearing of 0.1 eV to none. PBEsol, RPBE and optB86b-vdW gave single points on the coarse mesh, with spin only where r²SCAN has moments and with those structures stretched to each one's own lattice, and take r²SCAN's correction for the mesh.", "definitions": "A solution energy is that of putting one guest atom in the crystal, and is positive where that costs energy. The guest comes from rhombohedral Bi. A removed host atom goes to a reservoir at either of two limits. Each is where the host meets that pure element (body-centred cubic Mo; diamond-cubic Si) or, if that comes first, where the other element's vacancies cost nothing. Each method has its own limits, which are named as in r²SCAN. These are outer bounds, which ignore antisites, the host's other compounds and any that the guest would form. A relaxation volume is by how much the defect would swell the crystal at a fixed shape (which the bulk modulus also assumes), from the cell's pressure. The strain energy is roughly what that swelling would take off the solution energy, and hasn't been taken off. A route's highest saddle includes the making of any vacancy, and so is its activation energy in equilibrium, along its easiest direction. Routes and sites that aren't listed aren't compared, and may be lower.", "known_errors": "These solution energies haven't been checked against measurements. In compounds, activation energies were on average 51% off the measured ones, and 9 of 10 were too high. That misses our mark for the values. In tests, a final mesh 1.6 times as dense moved 9 solution energies by 0.03 eV on average (0.9% of their size, and 0.06 eV at most). Cells of twice the size moved 15 solution energies by 0.05 eV on average (1.4% of their size, and 0.19 eV at most). VASP in our DFT code's place moved 9 solution energies by 0.01 eV on average (0.3% of their size, and 0.03 eV at most).", "doubts": ["Some of these results are doubtful; see the notes after them."], "host": {"name": "MoSi₂", "structure": "tetragonal MoSi₂ type", "space_group": "I4/mmm (139)", "r²SCAN lattice constants, Å": [3.202, 3.202, 7.819], "r²SCAN bulk modulus, GPa": 219, "supercell": "192 sites, at least 15.01 Å from their images", "formation energy, eV per atom": {"r²SCAN": -0.47, "PBEsol": -0.6, "RPBE": -0.46, "optB86b-vdW": -0.46}, "r²SCAN mean Bader charges, e": {"Mo": 0.15, "Si": -0.08}, "r²SCAN chemical potentials, in eV from the pure elements'": {"Mo-rich": {"Mo": 0.0, "Si": -0.71}, "Si-rich": {"Mo": -1.41, "Si": 0.0}}}, "sites": {"on the Mo site": {"solution energy, eV": {"against pure Mo": {"r²SCAN": 8.61, "PBEsol": 7.77, "RPBE": 7.67, "optB86b-vdW": 7.57}, "Mo-rich": {"r²SCAN": 8.61, "PBEsol": 7.77, "RPBE": 7.67, "optB86b-vdW": 7.57}, "Si-rich": {"r²SCAN": 7.2, "PBEsol": 5.96, "RPBE": 6.29, "optB86b-vdW": 6.19}}, "agreement": "r²SCAN, PBEsol, RPBE and optB86b-vdW put its value against pure Mo from 7.57 to 8.61 eV, a spread of 12% of r²SCAN's value.", "in r²SCAN": {"guest's nearest atoms' distances, Å": {"Si": [2.81, 2.81, 2.82, 2.82, 2.82, 2.82, 2.82, 2.82, 2.82, 2.82], "Mo": [3.2, 3.21, 3.21, 3.21]}, "guest's Bader charge, e": 0.28, "guest's Bader volume, Å³": 18.7, "guest's moment, μB": 0.0, "relaxation volume, Å³": 19.5, "those distances in the perfect crystal, Å": {"Si": [2.6, 2.6, 2.6, 2.6, 2.6, 2.6, 2.6, 2.6, 2.62, 2.62], "Mo": [3.2, 3.2, 3.2, 3.2]}, "guest's distance from the site, Å": 0.0, "largest move of a host atom, Å": 0.23, "strain energy of the fixed cell, eV": 0.1, "atoms around the guest (x y z from it, Å)": "Si 0.00 0.00 -2.81; Si 0.00 0.00 2.81; Si -1.76 -1.75 -1.34; Si -1.76 -1.75 1.34; Si 1.76 -1.75 -1.34; Si 1.76 -1.75 1.34; Si -1.75 1.76 -1.34; Si -1.75 1.76 1.34; Si 1.76 1.76 1.34; Si 1.76 1.76 -1.34; Mo 0.00 -3.20 0.00; Mo -3.21 0.00 0.00; Mo 3.21 0.00 0.00; Mo 0.00 3.21 0.00"}}, "on the Si site": {"solution energy, eV": {"against pure Si": {"r²SCAN": 4.1, "PBEsol": 3.92, "RPBE": 3.97, "optB86b-vdW": 3.78}, "Mo-rich": {"r²SCAN": 3.4, "PBEsol": 3.02, "RPBE": 3.28, "optB86b-vdW": 3.09}, "Si-rich": {"r²SCAN": 4.1, "PBEsol": 3.92, "RPBE": 3.97, "optB86b-vdW": 3.78}}, "agreement": "r²SCAN, PBEsol, RPBE and optB86b-vdW put its value against pure Si from 3.78 to 4.10 eV, a spread of 8% of r²SCAN's value.", "in r²SCAN": {"guest's nearest atoms' distances, Å": {"Mo": [2.67, 2.71, 2.71, 2.71, 2.71], "Si": [2.74, 2.75, 2.75, 2.75, 2.75, 3.23, 3.23, 3.23, 3.23]}, "guest's Bader charge, e": 0.03, "guest's Bader volume, Å³": 17.6, "guest's moment, μB": 0.0, "relaxation volume, Å³": 13.6, "those distances in the perfect crystal, Å": {"Si": [2.58, 2.63, 2.63, 2.63, 2.63, 3.2, 3.2, 3.2, 3.2], "Mo": [2.6, 2.6, 2.6, 2.6, 2.62]}, "guest's distance from the site, Å": 0.06, "largest move of a host atom, Å": 0.15, "strain energy of the fixed cell, eV": 0.05, "atoms around the guest (x y z from it, Å)": "Mo 0.00 0.00 2.67; Mo 1.65 1.65 -1.39; Mo 1.65 -1.65 -1.39; Mo -1.65 1.65 -1.39; Mo -1.65 -1.65 -1.39; Si 0.00 0.00 -2.74; Si -1.70 -1.70 1.34; Si 1.70 -1.70 1.34; Si -1.70 1.70 1.34; Si 1.70 1.70 1.34; Si -3.23 0.00 -0.07; Si 0.00 3.23 -0.07; Si 3.23 0.00 -0.07; Si 0.00 -3.23 -0.07"}}}, "compared": {"Mo-rich": {"lowest of these sites": {"r²SCAN": "Si site", "PBEsol": "Si site", "RPBE": "Si site", "optB86b-vdW": "Si site"}, "each route's highest saddle over the guest on its lowest site, eV": {"by Si vacancies": {"r²SCAN": 1.53, "PBEsol": 1.65, "RPBE": 1.34, "optB86b-vdW": 1.46}}}, "Si-rich": {"lowest of these sites": {"r²SCAN": "Si site", "PBEsol": "Si site", "RPBE": "Si site", "optB86b-vdW": "Si site"}, "each route's highest saddle over the guest on its lowest site, eV": {"by Si vacancies": {"r²SCAN": 2.24, "PBEsol": 2.55, "RPBE": 2.03, "optB86b-vdW": 2.15}}}}, "notes_on_the_results": {"doubts": ["In r²SCAN the guest and a vacancy on the Si sites still attract by 0.26 eV when 4.11 Å apart. If that comes from the cell's size, that site's solution, binding and activation energies are off by up to as much.", "The route by Si vacancies has doubts, which its own record lists."]}, "run_times": ["r²SCAN relaxation of the perfect supercell, in our DFT code (192 atoms): 129 s on 16 vCPUs (AMD EPYC).", "r²SCAN single points at the full cutoff, on the fine mesh with a search for lower electronic states, and on the coarse mesh, in our DFT code (192 atoms): 718 s on 32 vCPUs (AMD EPYC).", "single points in PBEsol, RPBE, optB86b-vdW, in our DFT code (192 atoms): 216 s on 8 vCPUs (AMD EPYC).", "relaxations of a reference crystal or molecule in each functional, in our DFT code, 8 runs (1 to 8 atoms): 5 to 60 s each on 8 vCPUs (AMD EPYC).", "a search for single sites' forms with the learned potential PET-OMat-S 1.0, which only proposes structures, 2 runs (192 atoms): 48 to 66 s each on 4 vCPUs (Intel Xeon).", "r²SCAN relaxations of one site, in our DFT code, 2 runs (192 atoms): 269 to 282 s each on 8 vCPUs (AMD EPYC 9755).", "r²SCAN single points at the full cutoff, on the fine mesh with a search for lower electronic states, and on the coarse mesh, in our DFT code, 2 runs (192 atoms): 52 to 53 s each on one H100.", "single points in PBEsol, RPBE, optB86b-vdW, in our DFT code, 2 runs (192 atoms): 13 to 17 s each on one H100."]}